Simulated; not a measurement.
{"formula": "CsMnAs", "space_group": "P4/nmm", "property": "relaxed structure and formation energy", "method": {"name": "r²SCAN+rVV10", "program": "dft", "known_error": "On layered crystals in our tests, it missed measured formation enthalpies by 0.08 eV per atom and volumes by 1.9% on average. Its competing phases and elements may have used one too. Put on one zero, their energies agreed within 0.13 meV per atom in nine of ten, but about one magnetic run in fifty ended in another state."}, "notes": ["The hull is built from a list of measured and predicted phases of these elements, in the same method. Most of those were relaxed by a learned potential and then loosely by DFT, which in a few left the potential's cell as it was.", "In our tests the cohesive energies of 22 transition metals missed by 0.4 eV per atom on average, and a compound carries its elements' errors in proportion.", "Its gap is called direct or indirect in the zone of the magnetic cell, which is twice as large as the crystal's primitive cell and folds its bands.", "Without a U, the gap in r²SCAN+rVV10 of a compound with moments on an open d shell can be several times too narrow.", "r²SCAN+rVV10 can choose the wrong magnetic order, or give one to a crystal that really has none."], "values": {"formation_energy_eV_per_atom": -0.675, "energy_above_hull_meV_per_atom": 0, "cohesive_energy_eV_per_atom": 3.11, "band_gap_eV": 1.02, "gap_is_direct": true, "least_direct_gap_eV": 1.02, "density_g_per_cm3": 5.16, "volume_Å3_per_atom": 28.18, "magnetic_order": "antiferromagnetic", "kind_of_order_is_decided_in_this_method": true, "net_moment_μB_per_formula_unit": 0.0, "dimensions_of_bonding": 2, "is_polar": false, "nearest_neighbours_Å": {"Mn–As": 2.6, "Cs–As": 3.54}, "neighbours": {"Cs": "5 As (4 at 3.54 and 1 at 4.28 Å), 4 Mn at 3.80 Å and 4 Cs at 4.03 Å [1 more As at 4.50 Å]", "Mn": "4 As at 2.60 Å and 4 Mn at 3.10 Å [MnAs₄ tetrahedron, angles 107 to 115°]", "As": "4 Mn at 2.60 Å and 5 Cs (4 at 3.54 and 1 at 4.28 Å)"}, "lowest_mixture_of_other_formulas": [{"formula": "CsMn4As3", "space_group": "P4/mmm", "share_of_atoms": 0.667, "formation_energy_eV_per_atom": -0.58, "structure_is_from": "our own calculations"}, {"formula": "Cs3As", "space_group": "P6_3cm", "share_of_atoms": 0.333, "formation_energy_eV_per_atom": -0.464, "structure_is_from": "the Materials Project"}], "energy_above_that_mixture_meV_per_atom": -134}, "structure": {"origin_choice": 2, "cell": {"a": 4.388, "c": 8.78}, "sites": [["Cs", "2c", 0.25, 0.25, 0.3536], ["Mn", "2a", 0.75, 0.25, 0], ["As", "2c", 0.25, 0.25, 0.8412]], "relaxed_in": "r²SCAN+rVV10", "before_relaxation": {"source": "a calculated one from the Materials Project", "space_group": "P4/nmm", "origin_choice": 2, "cell": {"a": 4.5, "c": 9.031}, "sites": [["Cs", "2c", 0.25, 0.25, 0.3399], ["Mn", "2a", 0.75, 0.25, 0], ["As", "2c", 0.25, 0.25, 0.8524]]}}, "notes_on_the_results": {"notes": ["DFT reaches this structure both by itself and after a learned potential has taken the relaxation's first steps. No distortion of lower symmetry was looked for, except any that an order of spins or orbitals brings, so the crystal may be unstable against one.", "Through its 4 As, Mn shares edges with 4 Mn, and corners with 4 Mn (Mn–As–Mn 115°). That count leaves out Cs.", "The strongest bonds, judged by their lengths, form layers, and the shortest contact between those is Cs–Cs at 4.03 Å.", "The formation energy is relative to bcc Cs, antiferromagnetic δ-Mn (lower in r²SCAN+rVV10 than its usual form) and grey As.", "Another structure of this formula, one from the Materials Project in space group P4/nmm too but 32% larger in volume, lies 39 meV per atom above the crystal."]}, "run_times": {"relaxation_and_ground_state": ["The learned potential PET-OMat, first guess at the structure, which DFT may not use (6 atoms): 11 s on 4 vCPUs (AMD EPYC).", "r²SCAN+rVV10 single point, 6 runs (6 atoms, spin-polarised): from 8 s (75 k-points) to 25 s (486 k-points) on 4 vCPUs (AMD EPYC), summing to 93 s.", "r²SCAN+rVV10 single point, 7 runs (12 atoms, spin-polarised): from 7 s to 11 s (both of those: 144 k-points, light settings) on 16 vCPUs (AMD EPYC), summing to 63 s.", "r²SCAN+rVV10 relaxation, 3 runs (spin-polarised): from 9 s (12 atoms, 32 k-points, 5 steps) to 17 s (6 atoms, 196 k-points, 10 steps) on 16 vCPUs (AMD EPYC), summing to 37 s.", "r²SCAN+rVV10 relaxation (6 atoms, 72 k-points, spin-polarised, 5 steps): 17 s on 4 vCPUs (AMD EPYC).", "r²SCAN+rVV10 single point with band energies, 2 runs (12 atoms, 144 k-points, spin-polarised): 8 s (bands at 6 k-points) and 13 s (bands at 42 k-points) on 16 vCPUs (AMD EPYC).", "Together these used 40 vCPU-minutes."]}}